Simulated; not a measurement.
{"formula": "MgPt2", "space_group": "C2/m", "property": "plasma frequency and Fermi velocity", "method": {"name": "r²SCAN", "program": "The DFT code and BoltzTraP2 26.3.1", "known_error": "In our tests on 28 metals, its plasma frequencies missed the measured ones by 13% in the median and were mostly too high, most of all in the magnets Fe and FeSn, at 1.7 and 2.6 times the measured."}, "notes": ["BoltzTraP2 interpolated the bands from 1690 irreducible k-points. The sums over the Fermi surface are at 300 K, without spin–orbit coupling. The plasma frequency is Drude's, unscreened. All electrons are taken to have one mean free path λ, which isn't calculated. Correlations that make electrons heavier are left out."], "structure": {"cell": {"a": 8.733, "b": 3.994, "c": 5.523, "beta": 106.72}, "sites": [["Mg", "4i", 0.3438, 0, 0.1824], ["Pt", "2a", 0, 0, 0], ["Pt", "2c", 0, 0, 0.5], ["Pt", "4i", 0.3283, 0, 0.6729]], "relaxed_in": "r²SCAN", "starting_structure": "a calculated one from the Alexandria database"}, "values": {"plasma_frequency_eV": 4.75, "rms_fermi_velocity_1e5_m_per_s": 5.08, "resistivity_times_mean_free_path_1e-16_ohm_m2": 12.3, "lowest_plasma_frequency_eV": 3.87, "highest_plasma_frequency_eV": 5.26, "resistivity_times_mean_free_path_along_best_axis_1e-16_ohm_m2": 10.5, "resistivity_times_mean_free_path_along_worst_axis_1e-16_ohm_m2": 17.3}, "ground_state": {"method": "r²SCAN", "program": "dft", "energy_above_hull_meV_per_atom": 25, "magnetic_order": "none"}, "notes_on_the_results": {"notes": ["The plasma frequency is 5.26 eV along b, 5.02 at 23° from [101] and 3.87 at 3° from [10−1], with a root mean square of 4.75. On their own k-mesh, these sums have 0.52 states per eV and atom at the Fermi level.", "The resistivity times λ is 10.5 × 10⁻¹⁶ Ω m² along b, 11.0 at 18° from [101] and 17.3 at 8° from [10−1], with a harmonic mean of 12.3.", "The remaining notes are on the crystal's structure and ground state.", "Another structure of this formula, one from Alexandria in space group I4_1/amd, lies 25 meV per atom below the crystal."]}, "run_times": {"this_property": ["r²SCAN single point with band energies, 5 runs (6 atoms, 480 k-points): from 8 s (bands at 262 k-points) to 17 s (bands at 1,690 k-points) on 16 vCPUs (AMD EPYC), summing to 52 s.", "BoltzTraP2, band interpolation and Boltzmann transport, 3 runs (6 atoms, 5 bands): from 10 s (262 irreducible k-points) to 21 s (1,690 irreducible k-points) on 4 vCPUs (AMD EPYC), summing to 42 s.", "Together these used 17 vCPU-minutes."]}}